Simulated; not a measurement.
{"formula": "ZrSnF6", "space_group": "Cmme", "property": "Mössbauer parameters", "of": {"nucleus": "119Sn"}, "method": {"name": "r²SCAN+rVV10", "program": "dft", "known_error": "In our tests its isomer shifts missed 27 measured ones by 0.12 mm/s on average, and its splittings were typically a quarter off, and too large for tin(II)."}, "notes": ["The parameters are for atoms at rest. Velocities are for the γ ray of 23.87 keV. The splitting has the sign of eQVzz, for the excited level's tabulated quadrupole moment Q of −132 mb (Stone, IAEA, INDC(NDS)-0833, 2021).", "The isomer shift is against CaSnO₃ or SnO₂, from the density at the nucleus by a straight line that is fitted to the measured shifts of 27 sites. How well it ranks similar crystals hasn't been tested.", "Spin–orbit coupling is left out, which can move the gradients at and beside Sn. In our tests it moved some heavy elements' by next to nothing, and Bi's in Bi₂Se₃ by over half.", "The remaining notes are on the crystal's structure and ground state.", "The gap of a halide in r²SCAN+rVV10 is typically 25 to 35% too narrow, by our tests."], "caution": "The crystal's structure or ground state is in some doubt; see the notes after the results.", "structure": {"cell": {"a": 7.385, "b": 11.405, "c": 5.23}, "sites": [["Zr", "4a", 0.25, 0, 0], ["Sn", "4g", 0, 0.25, 0.4847], ["F", "8m", 0, 0.0626, 0.8222], ["F", "16o", 0.1813, 0.1319, 0.2494]], "relaxed_in": "r²SCAN+rVV10", "starting_structure": "a guess, made by putting other elements into another crystal's structure, and relaxing or resizing it with learned potentials"}, "values": {"sites": {"Sn": {"isomer_shift_mm_per_s": 4.28, "quadrupole_splitting_mm_per_s": 0.6, "Vzz_1e21_V_per_m2": -6.97, "asymmetry": 0.44, "Vzz_axis": "along c"}}}, "ground_state": {"method": "r²SCAN+rVV10", "program": "dft", "energy_above_hull_meV_per_atom": 7, "magnetic_order": "none"}, "notes_on_the_results": {"notes": ["By Löwdin's projections, Sn's valence shell holds 1.86 s and 0.95 p electrons, of which the p orbital along the axis of Vzz holds 0.36 electrons, and the two across it 0.29 each on average. These counts move charge from anions to cations, so they compare only between sites with like neighbours, and to about 0.03 electron. In our tests an imbalance of under 0.2 electron followed the gradient poorly. In a few test crystals an s electron was worth about +3.6 mm/s of shift, and a p electron −0.4.", "The remaining notes are on the crystal's structure and ground state.", "The crystal lies 7 meV per atom above another structure of this formula, a measured one (COD 1567866) in space group P2/c."]}, "run_times": {"this_property": ["r²SCAN+rVV10 single point with electric field gradients (16 atoms, 192 k-points): 9 s on 16 vCPUs (Intel Xeon).", "r²SCAN+rVV10 single point (16 atoms, 192 k-points): 5 s on 16 vCPUs (AMD EPYC).", "Together these used 3.7 vCPU-minutes."]}}